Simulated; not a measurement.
{"formula": "Ag2In2GeO6", "space_group": "C2/m", "property": "lattice thermal conductivity", "of": {"temperature_K": 600}, "method": {"name": "the phonons' Boltzmann equation with three-phonon, four-phonon and isotope scattering, and wave-like tunnelling between branches, on forces from r²SCAN", "program": "The DFT code, phono3py 4.13 and FourPhonon 1.3, with our own scripts for the force constants", "known_error": "In our test of r²SCAN near 300 K on 7 crystals with such strongly damped phonons, it was typically a factor of 1.4 from the measured value, and mostly too low."}, "notes": ["The crystal is taken as perfectly ordered, and any mixing of its elements on one kind of site, as in a solid solution, would usually lower the conductivity, and greatly if their masses differ widely.", "The conductivity is a mean over directions, for the perfect lattice as it is at 0 K, whether or not that survives to this temperature.", "The force constants were fitted to the forces in 128 randomly displaced supercells, with Born charges found by perturbation theory with r²SCAN.", "The strongest bonds set the cubic forces' share, which says little of a loosely held atom.", "The carriers' medians are weighted by the heat that each mode carries, and that of the free path needn't be the product of the other two. These medians follow whichever modes still carry the heat, so more scattering can raise them.", "Branches are counted from the lowest at each wavevector.", "The phonons' mesh has 810 wavevectors, and a listed mode's share of the heat is that of all its equivalent wavevectors together. The modes nearest Γ also stand for the longer waves that the mesh misses, so their shares, and those of the lowest frequencies, depend on the mesh. The four-phonon rates are sampled at random, so the lifetime and share of a mode that is scattered mostly that way can be far off.", "Tunnelling between branches is in the conductivity, and is left out of the shares of the heat and of the medians.", "An element's sites are numbered in the order in which the structure lists them.", "Wavevectors q are in the reciprocal axes of the conventional cell.", "The remaining notes are on the crystal's structure and ground state.", "r²SCAN puts Cu's and Ag's filled d levels too high, so such a compound's gap is typically 0.8 to 1.5 eV too narrow, and can close."], "caution": "Some of these results are doubtful; see the notes after them.", "values": {"conductivity_W_per_m_K": 4.5, "conductivity_by_axis_W_per_m_K": {"a": 4.0, "b": 3.5, "c": 5.7}, "principal_conductivities_W_per_m_K": [3.5, 3.6, 6.4], "isotopically_pure_conductivity_W_per_m_K": 4.5, "conductivity_in_100_nm_grains_W_per_m_K": 3.2, "conductivity_by_axis_within_one_100_nm_grain_W_per_m_K": {"a": 3.3, "b": 2.9, "c": 3.2}, "frequency_below_which_heat_is_carried_in_100_nm_grains_cm-1": {"50%": 103, "90%": 216}, "percent_of_heat_by_the_lowest_three_branches_in_100_nm_grains": 29, "lattice_thermal_diffusivity_mm2_per_s": 1.7, "isochoric_heat_capacity_MJ_per_m3_K": 2.67, "heat_carriers": {"median_free_path_nm": 18, "median_speed_km_per_s": 3.0, "median_lifetime_ps": 6.1, "percent_of_heat_capacity_that_carries_half_the_heat": 0.81}, "frequency_below_which_heat_is_carried_cm-1": {"50%": 58, "90%": 196}, "percent_of_heat_by_frequency_cm-1": {"0 to 50": 48, "50 to 100": 16, "100 to 150": 17, "150 to 200": 10, "200 to 250": 4, "250 to 300": 1, "over 300": 4}, "percent_of_heat_by_branch": {"1": 34, "2": 14, "3": 1, "4": 7, "5": 5, "6": 2, "7 to 33": 37}, "modes_that_carry_the_most_heat": [{"branch": 1, "at": "q = (1/9, 0, 0)", "equivalent_wavevectors": 2, "frequency_cm-1": 11, "speed_km_per_s": 4.7, "lifetime_ps": 120, "percent_of_heat": 7.9}, {"branch": 1, "at": "q = (1/9, 1/5, 0)", "equivalent_wavevectors": 4, "frequency_cm-1": 15, "speed_km_per_s": 3.8, "lifetime_ps": 72, "percent_of_heat": 5.3}, {"branch": 2, "at": "q = (1/9, 0, −1/9)", "equivalent_wavevectors": 2, "frequency_cm-1": 24, "speed_km_per_s": 5.3, "lifetime_ps": 50, "percent_of_heat": 3.7}, {"branch": 1, "at": "q = (1/9, 1/5, −1/9)", "equivalent_wavevectors": 4, "frequency_cm-1": 25, "speed_km_per_s": 4.6, "lifetime_ps": 28, "percent_of_heat": 2.8}, {"branch": 2, "at": "q = (0, 1/5, 1/9)", "equivalent_wavevectors": 4, "frequency_cm-1": 32, "speed_km_per_s": 3.6, "lifetime_ps": 30, "percent_of_heat": 2.0}, {"branch": 1, "at": "q = (2/9, 1/5, 0)", "equivalent_wavevectors": 4, "frequency_cm-1": 26, "speed_km_per_s": 3.7, "lifetime_ps": 30, "percent_of_heat": 1.6}, {"branch": 1, "at": "q = (0, 1/5, 1/9)", "equivalent_wavevectors": 4, "frequency_cm-1": 23, "speed_km_per_s": 2.8, "lifetime_ps": 34, "percent_of_heat": 1.3}, {"branch": 1, "at": "q = (2/9, 0, 0)", "equivalent_wavevectors": 2, "frequency_cm-1": 24, "speed_km_per_s": 4.0, "lifetime_ps": 40, "percent_of_heat": 1.3}], "heat_capacity_weighted_anharmonic_linewidth_percent_of_frequency": 6.4, "that_linewidth_without_four_phonon_scattering_percent": 3.5, "cubic_forces_at_classical_thermal_displacements_percent_of_harmonic": 22, "four_phonon_percent_of_heat_carrying_phonons_scattering": 20, "tunnelling_percent_of_conductivity": 9}, "structure": {"cell": {"a": 5.431, "b": 9.468, "c": 6.268, "beta": 96.61}, "sites": [["Ag", "4g", 0, 0.1563, 0], ["In", "4h", 0, 0.3368, 0.5], ["Ge", "2c", 0, 0, 0.5], ["O", "4i", 0.3133, 0, 0.659], ["O", "8j", 0.123, 0.1524, 0.3308]], "relaxed_in": "r²SCAN", "starting_structure": "a calculated one from the Alexandria database"}, "ground_state": {"method": "r²SCAN", "program": "dft", "energy_above_hull_meV_per_atom": 70, "magnetic_order": "none"}, "notes_on_the_results": {"notes": ["The direction of the lowest principal value lies along b.", "The conductivity would be 47% higher without four-phonon scattering, and unchanged in the relaxation-time approximation. The rise without four-phonon scattering is more than those collisions' share suggests, partly since it rests on modes with little other scattering, which are sampled coarsely.", "Our own correction for the longest sound waves, which phono3py's mesh samples poorly, gives 11% of the conductivity.", "The grains' walls are taken to scatter every phonon. The conductivity in grains includes 0.42 W/(m K) of tunnelling, which was calculated again with the walls' scattering added to the modes' widths. The values by axis within one grain include tunnelling.", "Tunnelling isn't calculated again for the mean values without four-phonon scattering and with one isotope of each element, but is held at 0.42 W/(m K).", "By the fitted force constants, the lowest optical mode at Γ is 44 cm⁻¹, moving the atoms mostly along a, with 87% of its kinetic energy on Ag and 12% on In; and the lowest mode of the waves that double the cell, at q = (0, 0, 1/2), is 20 cm⁻¹, moving the atoms mostly along a, with 58% of its kinetic energy on In, 23% on O (15% on O2) and 19% on Ge. Under 40 cm⁻¹ the fit can be off by tens of cm⁻¹, and can hide a weak instability. A mode can be low because its atoms are heavy, so these shares needn't show which atom is held most loosely.", "At 600 K its phonons are strongly damped. Heat then also shifts their frequencies, which is left out, and can change the value by a third or more.", "A separate calculation of its harmonic spectrum, by frozen waves, found no imaginary mode at its own wavevectors."]}, "run_times": {"this_property": ["Drawing of randomly displaced supercells: 2 s on 4 vCPUs (Intel Xeon).", "r²SCAN single point, 60 runs: from 8 s (44 atoms, 12 k-points) to 20 s (55 atoms, 18 k-points) on 16 vCPUs (AMD EPYC), summing to 11 min.", "r²SCAN single point, 72 runs: from 15 s (33 atoms, 9 k-points) to 30 s (33 atoms, 18 k-points) on 4 vCPUs (AMD EPYC), summing to 27 min.", "r²SCAN DFPT permittivity and Born charges with their ground state (11 atoms, 144 k-points, further k-points of its own for the field's response): 56 s on 16 vCPUs (AMD EPYC).", "phono3py and FourPhonon, phonon Boltzmann transport with three-phonon scattering and randomly sampled four-phonon processes, after a fit of force constants to given forces (11 atoms, 810 three-phonon q-points): 8.7 min on 16 vCPUs (AMD EPYC).", "Together these used 7.4 vCPU-hours."]}}